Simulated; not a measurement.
{"formula": "Ba2SiP2", "space_group": "P2_1/c", "property": "spin–orbit splittings at the band edges", "method": {"name": "r²SCAN with spin–orbit coupling", "program": "dft", "known_error": "In our tests on 11 semiconductors with no atom heavier than tellurium, r²SCAN's split-off energies were typically 5% under the measured ones (in Carrier and Wei, arXiv:cond-mat/0403409), while its gaps are usually too narrow, and its spin splittings have had only one test against measurement (Sakano et al., arXiv:1205.3005)."}, "notes": ["The bands, and so the gap, were made self-consistent with spin–orbit coupling, with no atom moved.", "The crystal has an inversion, which with time reversal keeps every level twofold, so no band's spins are split.", "Coordinates of k are in the reciprocal axes of the conventional cell."], "caution": "The crystal's structure or ground state is in some doubt; see the notes after the results.", "structure": {"cell": {"a": 8.529, "b": 9.501, "c": 7.42, "beta": 106.34}, "sites": [["Ba", "4e", 0.0087, 0.1464, 0.265], ["Ba", "4e", 0.4846, 0.6637, 0.1008], ["Si", "4e", 0.3619, 0.0127, 0.9641], ["P", "4e", 0.2418, 0.5917, 0.6557], ["P", "4e", 0.2467, 0.0941, 0.6794]], "relaxed_in": "r²SCAN+rVV10", "starting_structure": "a guess, made by putting other elements into another crystal's structure, and relaxing or resizing it with learned potentials"}, "values": {"r²SCAN_gap_without_the_coupling_eV": 0.55, "r²SCAN_gap_with_the_coupling_eV": 0.55, "valence_top_at": "Γ", "conduction_bottom_at": "near k = (0.18, 0, −0.36)", "valence_spin_splitting_meV": 0, "valence_spin_splitting_coefficient_α_eV_Å": 0, "conduction_spin_splitting_meV": 0, "conduction_spin_splitting_coefficient_α_eV_Å": 0}, "ground_state": {"method": "r²SCAN+rVV10", "program": "dft", "energy_above_hull_meV_per_atom": 0, "magnetic_order": "none"}, "notes_on_the_results": {"notes": ["Without the coupling, neither edge is a threefold level that lies clear of the other bands, so no split-off energy is given.", "The remaining notes are on the crystal's structure and ground state.", "At its size, the gap in r²SCAN+rVV10 is typically 20 to 40% too narrow, by our tests, and can be under half the real one."]}, "run_times": {"this_property": ["r²SCAN single point (20 atoms, 20 k-points): 15 s on 4 vCPUs (AMD EPYC).", "r²SCAN single point (20 atoms, 72 k-points): 8 s on 16 vCPUs (AMD EPYC).", "r²SCAN single point with band energies, 3 runs (20 atoms, 40 k-points): from 8 s (bands at 11 k-points) to 27 s (bands at 109 k-points) on 16 vCPUs (AMD EPYC), summing to 47 s.", "r²SCAN+SOC single point with band energies (20 atoms, 36 k-points, with a search for the band edges over many further k-points): 34 s on 16 vCPUs (AMD EPYC).", "Together these used 25 vCPU-minutes."]}}